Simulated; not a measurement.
{"formula": "RbCoOsP2", "space_group": "I-4m2", "property": "band gap", "method": {"name": "HSE06, without phonons or spin–orbit coupling, but for the values that name the coupling", "program": "dft", "known_error": "In our tests HSE06 closed several narrow gaps, of up to 0.3 eV, and an optical one of 0.75 eV. A zero can also be false where the real crystal has a lower symmetry."}, "values": {"band_gap_eV": 0.0, "band_gap_with_spin_orbit_eV": 0.0}, "structure": {"cell": {"a": 3.816, "c": 13.883}, "sites": [["Rb", "2a", 0, 0, 0], ["Co", "2c", 0, 0.5, 0.25], ["Os", "2d", 0, 0.5, 0.75], ["P", "4e", 0, 0, 0.3384]], "relaxed_in": "r²SCAN", "starting_structure": "a calculated one from the Open Quantum Materials Database"}, "ground_state": {"method": "r²SCAN", "program": "dft", "energy_above_hull_meV_per_atom": 0, "band_gap_eV": 0.0, "band_gap_with_spin_orbit_eV": 0.0, "magnetic_order": "none"}, "notes_on_the_results": {"notes": ["When HSE06 is made self-consistent with spin–orbit coupling, there is still no gap."]}, "run_times": {"this_property": ["HSE06 single point with band energies (5 atoms, 147 k-points, bands at 3 k-points): 14 s on 16 vCPUs (Intel Xeon).", "r²SCAN+SOC single point with band energies (5 atoms, 288 k-points, with a search for the band edges over many further k-points): 16 s on 16 vCPUs (Intel Xeon).", "HSE06+SOC single point with band energies (5 atoms, 147 k-points, bands at 3 k-points): 2.4 min on 16 vCPUs (Intel Xeon).", "Together these used 47 vCPU-minutes."]}}